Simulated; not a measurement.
{"formula": "Ta5GaSn2", "space_group": "I4/mcm", "property": "relaxed structure and formation energy", "method": {"name": "r²SCAN", "program": "our DFT code", "known_error": "On alloys and other crystals with few anions or none in our tests, it missed measured formation enthalpies by 0.05 eV per atom and volumes by 1.5% on average. Its competing phases and elements may have used any of our builds. Put on one zero, their energies agreed within 0.13 meV per atom in nine of ten, but about one magnetic run in fifty ended in another state."}, "notes": ["A learned potential took the relaxation's first steps, and DFT finished it. No distortion of lower symmetry was looked for, except any that an order of spins or orbitals brings, so the crystal may be unstable against one.", "The values with spin–orbit coupling rest on a further run, with no atom moved. All the others leave it out. In our tests on six compounds, our DFT code and VASP differed by 0.01 eV per atom on average in the coupling's effect on the formation energy.", "The hull is built from a list of measured and predicted phases of these elements, in the same method. Most of those were relaxed by a learned potential and then loosely by DFT, which in a few left the potential's cell as it was.", "In our tests the cohesive energies of 22 transition metals missed by 0.4 eV per atom on average, and a compound carries its elements' errors in proportion.", "The states at the Fermi level are averaged over about 0.1 eV.", "A label such as Ta1 counts that element's sites, in the structure's order.", "The formation energy is relative to bcc Ta, α-Ga and grey Sn.", "Our list of phases has no other structure of this formula, so none was compared.", "r²SCAN puts grey tin, the reference for Sn, about 0.1 eV per atom too far below white tin, the metal (against the real difference in Mehl et al., arXiv:2010.07168). So a metal's formation energy can be about 0.1 eV too high for each Sn atom, as our fit to measured intermetallics also finds, with a wide scatter. That changes its energy above the hull only where elemental Sn is a competing phase."], "structure": {"cell": {"a": 10.58, "c": 5.173}, "sites": [["Ta", "4b", 0, 0.5, 0.25], ["Ta", "16k", 0.0708, 0.2183, 0], ["Ga", "4a", 0, 0, 0.25], ["Sn", "8h", 0.1689, 0.6689, 0]], "relaxed_in": "r²SCAN", "before_relaxation": {"source": "a calculated one, made by putting other elements into a structure from the Materials Project or the Crystallography Open Database and relaxing it with the learned potential PET-OMat", "space_group": "I4/mcm", "cell": {"a": 10.615, "c": 5.225}, "sites": [["Ta", "4b", 0, 0.5, 0.25], ["Ta", "16k", 0.0707, 0.2206, 0], ["Ga", "4a", 0, 0, 0.25], ["Sn", "8h", 0.169, 0.669, 0]]}}, "values": {"formation_energy_eV_per_atom": -0.142, "energy_above_hull_meV_per_atom": 21, "cohesive_energy_eV_per_atom": 6.28, "band_gap_eV": 0.0, "states_at_fermi_level_per_eV_per_atom": 0.56, "unenhanced_sommerfeld_coefficient_mJ_per_K2_per_mol_of_atoms": 1.32, "density_g_per_cm3": 13.9, "volume_Å3_per_atom": 18.1, "magnetic_order": "none", "formation_energy_with_spin_orbit_eV_per_atom": -0.159, "band_gap_with_spin_orbit_eV": 0.0, "states_at_fermi_level_with_spin_orbit_per_eV_per_atom": 0.47, "dimensions_of_bonding": 3, "is_polar": false, "nearest_neighbours_Å": {"Ga–Ga": 2.59, "Ta–Ta": 2.59, "Ta–Ga": 2.75, "Ta–Sn": 2.8}, "neighbours": {"Ta1": "10 Ta (2 at 2.59 and 8 at 3.33 Å) and 4 Sn at 2.84 Å", "Ta2": "2 Ga at 2.75 Å, 4 Sn (2 at 2.80 and 2 at 3.03 Å) and 9 Ta at 2.99 to 3.43 Å", "Ga": "2 Ga at 2.59 Å and 8 Ta at 2.75 Å", "Sn": "10 Ta (4 at 2.80, 2 at 2.84 and 4 at 3.03 Å)"}, "shortest_distances_of_other_pairs_Å": {"Sn–Sn": 3.55}, "lowest_mixture_of_other_formulas": [{"formula": "Ta13Sn3", "space_group": "Pmmm", "share_of_atoms": 0.538, "formation_energy_eV_per_atom": -0.091, "structure_is_from": "our own calculations"}, {"formula": "Ta3Ga2", "space_group": "P4/mbm", "share_of_atoms": 0.312, "formation_energy_eV_per_atom": -0.364, "structure_is_from": "the Materials Project"}, {"formula": "Sn", "share_of_atoms": 0.149}], "energy_above_that_mixture_meV_per_atom": 21}, "notes_on_the_results": {"notes": ["The relaxed crystal is itself among the listed phases, one built by analogy with a form of Nb₅GaSn₂.", "No lower state came from starting with parallel spins."]}, "run_times": {"relaxation_and_ground_state": ["The learned potential PET-MAD, first guess at the structure, which DFT may not use (16 atoms): 15 s on 4 vCPUs (AMD EPYC).", "Our DFT code, r²SCAN single point, 5 runs (16 atoms): from 10 s (45 k-points, spin-polarised) to 52 s (160 k-points, spin-polarised, light settings) on 4 vCPUs, summing to 2.0 min.", "Our DFT code, r²SCAN relaxation (16 atoms, 160 k-points, 6 steps): 30 s on 4 vCPUs (Intel Xeon 6975P-C).", "Our DFT code, r²SCAN single point with band energies (16 atoms, 160 k-points, bands at 129 k-points): 42 s on 4 vCPUs (Intel Xeon Platinum 8488C).", "Our DFT code, r²SCAN single point with density of states (16 atoms, 81 k-points, 648-point k-mesh for the density of states): 27 s on 4 vCPUs (Intel Xeon Platinum 8488C).", "Our DFT code, r²SCAN+SOC single point with density of states (16 atoms, 81 k-points, 648-point k-mesh for the density of states): 1.7 min on 4 vCPUs (AMD EPYC 9R45).", "Together these used 23 vCPU-minutes."]}}